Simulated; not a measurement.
{"material": "amorphous La₀.₆Si₀.₄O₁.₇ on 4H-SiC", "family": "amorphous insulators on GaN and silicon carbide", "design": {"channel": "4H-SiC", "host": "La", "guest": "Si", "share": 0.4, "nitrogen": 0}, "what": "one periodic stack of amorphous La₀.₆Si₀.₄O₁.₇ and 4H-SiC(0001), with two interfaces", "formula": "La20C120H24O68Si133", "method": "Quenched from the melt with the learned potential PET-MAD, and partly relaxed in r²SCAN with the channel's inner planes held. The barriers use this stack's line-up, HSE06 edges for the channel, and dielectric-dependent PBE0 edges for the vibrating glass. The channel is two mirrored halves, whose backs are capped with hydrogen and face each other across a gap.", "check_against_measurements": {"summary": "Barriers for holes were compared with 18 photoemission values from three groups, mostly of simple oxides on GaN. A change of insulator within one group's values was 0.63 eV off, against 1.03 eV for predicting no change, but among the metal oxides alone it was hardly better than predicting no change. Barriers for electrons failed the same check (1.6 eV off, no better than no change), and oxynitrides, the interface's own dipole and the other properties are unchecked.", "properties": {"barrier for holes": {"bar": "missed, with an error in a change of 0.63 eV, where 0.5 was allowed and predicting no change gives 1.03", "least_change_taken_as_resolved": "0.65 eV"}}, "failed": {"barrier for electrons": "an error in a change of 1.63 eV, against a bar of 0.50 and 1.60 for predicting no change"}}, "known_limit": "Against 12 measured cases on GaN and SiC, ten of this method's conduction edges were within about 0.8 eV, as often high as low. MgO's was about 3 eV too low, and that of an oxide of Al and Ti 1.5 eV too high. So a change in the barrier for electrons between insulators was no better than predicting none.", "caveats": ["By our own rule, a cell is partly crystallised if its cations' strongest Bragg peak is over half a perfect crystal's. Glassy ones have 0.15 to 0.4 of it, and some lie between.", "The hybrid's gaps of these glasses can miss those of real films by about 2 eV either way. Silica's is 9.9 eV against a measured 8.9 (Afanas'ev and Stesmans, 2000), and MgO's barriers on GaN are 2.3 eV for holes and 0.1 for electrons, against a measured 1.2 and 2.8 (Supardan and colleagues, 2019)."], "quench_ps": 13.8, "partly_crystallised": false, "strongest_bragg_peak_of_the_cations": 0.244, "barriers_ev": {"electrons": 1.965, "holes": 1.407}, "r2scan_gap_at_one_k_point_ev": 2.945, "largest_force_left_ev_angstrom": 0.05, "structure_from_learned_potential": {"lattice_angstrom": [[9.228, 5.328, 0.0], [-9.228, 5.328, 0.0], [0.0, 0.0, 44.893]], "sites_fractional": [["Si", 0.9986, 0.5002, 0.6077], ["Si", 0.1647, 0.8329, 0.6086], ["Si", 0.0006, 0.0023, 0.6135], ["Si", 0.1599, 0.3279, 0.6108], ["Si", 0.3346, 0.6629, 0.6111], ["Si", 0.3312, 0.1682, 0.6115], ["Si", 0.4978, 0.5004, 0.6107], ["Si", 0.6698, 0.8379, 0.613], ["Si", 0.4994, 0.0007, 0.6097], ["Si", 0.6645, 0.3322, 0.6093], ["Si", 0.8319, 0.6674, 0.6084], ["Si", 0.8304, 0.1671, 0.6098], ["C", 0.169, 0.6666, 0.5964], ["C", 0.3321, 0.9999, 0.5972], ["C", 0.1648, 0.1652, 0.5967], ["C", 0.3303, 0.4969, 0.5969], ["C", 0.4993, 0.8325, 0.5979], ["C", 0.4996, 0.335, 0.5971], ["C", 0.6652, 0.6682, 0.5974], ["C", 0.8345, 0.0023, 0.5975], ["C", 0.6643, 0.1661, 0.5954], ["C", 0.8309, 0.4994, 0.5956], ["C", 0.999, 0.8349, 0.5964], ["C", 0.9965, 0.333, 0.5961], ["Si", 0.1678, 0.6668, 0.5539], ["Si", 0.3329, 0.0001, 0.5544], ["Si", 0.166, 0.1661, 0.5548], ["Si", 0.3328, 0.4992, 0.5545], ["Si", 0.5, 0.8331, 0.5548], ["Si", 0.4996, 0.3338, 0.5545], ["Si", 0.6663, 0.6672, 0.5546], ["Si", 0.8339, 0.0004, 0.555], ["Si", 0.6662, 0.1663, 0.5537], ["Si", 0.8325, 0.4996, 0.5536], ["Si", 0.9999, 0.8345, 0.5542], ["Si", 0.9993, 0.3327, 0.554], ["C", 0.1667, 0.5, 0.5405], ["C", 0.3333, 0.8333, 0.5405], ["C", 0.1667, 1.0, 0.5405], ["C", 0.3333, 0.3333, 0.5405], ["C", 0.5, 0.6667, 0.5405], ["C", 0.5, 0.1667, 0.5405], ["C", 0.6667, 0.5, 0.5405], ["C", 0.8333, 0.8333, 0.5405], ["C", 0.6667, 1.0, 0.5405], ["C", 0.8333, 0.3333, 0.5405], ["C", 0.0, 0.6667, 0.5405], ["C", 0.0, 0.1667, 0.5405], ["Si", 0.1667, 0.5, 0.4983], ["Si", 0.3333, 0.8333, 0.4983], ["Si", 0.1667, 1.0, 0.4983], ["Si", 0.3333, 0.3333, 0.4983], ["Si", 0.5, 0.6667, 0.4983], ["Si", 0.5, 0.1667, 0.4983], ["Si", 0.6667, 0.5, 0.4983], ["Si", 0.8333, 0.8333, 0.4983], ["Si", 0.6667, 1.0, 0.4983], ["Si", 0.8333, 0.3333, 0.4983], ["Si", 0.0, 0.6667, 0.4983], ["Si", 0.0, 0.1667, 0.4983], ["C", 0.1667, 0.6667, 0.4842], ["C", 0.3333, 0.0, 0.4842], ["C", 0.1667, 0.1667, 0.4842], ["C", 0.3333, 0.5, 0.4842], ["C", 0.5, 0.8333, 0.4842], ["C", 0.5, 0.3333, 0.4842], ["C", 0.6667, 0.6667, 0.4842], ["C", 0.8333, 0.0, 0.4842], ["C", 0.6667, 0.1667, 0.4842], ["C", 0.8333, 0.5, 0.4842], ["C", 0.0, 0.8333, 0.4842], ["C", 0.0, 0.3333, 0.4842], ["Si", 0.1667, 0.6667, 0.4422], ["Si", 0.3333, 0.0, 0.4422], ["Si", 0.1667, 0.1667, 0.4422], ["Si", 0.3333, 0.5, 0.4422], ["Si", 0.5, 0.8333, 0.4422], ["Si", 0.5, 0.3333, 0.4422], ["Si", 0.6667, 0.6667, 0.4422], ["Si", 0.8333, 0.0, 0.4422], ["Si", 0.6667, 0.1667, 0.4422], ["Si", 0.8333, 0.5, 0.4422], ["Si", 0.0, 0.8333, 0.4422], ["Si", 0.0, 0.3333, 0.4422], ["C", 1.0, 0.5, 0.4283], ["C", 0.1667, 0.8333, 0.4283], ["C", 0.0, 0.0, 0.4283], ["C", 0.1667, 0.3333, 0.4283], ["C", 0.3333, 0.6667, 0.4283], ["C", 0.3333, 0.1667, 0.4283], ["C", 0.5, 0.5, 0.4283], ["C", 0.6667, 0.8333, 0.4283], ["C", 0.5, 1.0, 0.4283], ["C", 0.6667, 0.3333, 0.4283], ["C", 0.8333, 0.6667, 0.4283], ["C", 0.8333, 0.1667, 0.4283], ["Si", 1.0, 0.5, 0.3861], ["Si", 0.1667, 0.8333, 0.3861], ["Si", 0.0, 0.0, 0.3861], ["Si", 0.1667, 0.3333, 0.3861], ["Si", 0.3333, 0.6667, 0.3861], ["Si", 0.3333, 0.1667, 0.3861], ["Si", 0.5, 0.5, 0.3861], ["Si", 0.6667, 0.8333, 0.3861], ["Si", 0.5, 1.0, 0.3861], ["Si", 0.6667, 0.3333, 0.3861], ["Si", 0.8333, 0.6667, 0.3861], ["Si", 0.8333, 0.1667, 0.3861], ["C", 0.1667, 0.6667, 0.372], ["C", 0.3333, 0.0, 0.372], ["C", 0.1667, 0.1667, 0.372], ["C", 0.3333, 0.5, 0.372], ["C", 0.5, 0.8333, 0.372], ["C", 0.5, 0.3333, 0.372], ["C", 0.6667, 0.6667, 0.372], ["C", 0.8333, 0.0, 0.372], ["C", 0.6667, 0.1667, 0.372], ["C", 0.8333, 0.5, 0.372], ["C", 0.0, 0.8333, 0.372], ["C", 0.0, 0.3333, 0.372], ["H", 0.1667, 0.6667, 0.3482], ["H", 0.3333, 0.0, 0.3482], ["H", 0.1667, 0.1667, 0.3482], ["H", 0.3333, 0.5, 0.3482], ["H", 0.5, 0.8333, 0.3482], ["H", 0.5, 0.3333, 0.3482], ["H", 0.6667, 0.6667, 0.3482], ["H", 0.8333, 0.0, 0.3482], ["H", 0.6667, 0.1667, 0.3482], ["H", 0.8333, 0.5, 0.3482], ["H", 0.0, 0.8333, 0.3482], ["H", 0.0, 0.3333, 0.3482], ["Si", 0.004, 0.5009, 0.9997], ["Si", 0.1686, 0.8353, 0.9972], ["Si", 0.9998, 0.0014, 0.0001], ["Si", 0.1643, 0.3324, 0.9996], ["Si", 0.3348, 0.6697, 0.0004], ["Si", 0.3397, 0.1702, 0.9996], ["Si", 0.5023, 0.4987, 0.9993], ["Si", 0.6668, 0.8349, 0.001], ["Si", 0.501, 0.0014, 0.0021], ["Si", 0.6707, 0.3374, 0.001], ["Si", 0.8355, 0.6718, 0.9966], ["Si", 0.834, 0.1686, 0.0021], ["C", 0.1692, 0.6701, 0.0135], ["C", 0.3337, 0.0019, 0.0133], ["C", 0.1698, 0.1679, 0.0128], ["C", 0.3335, 0.4997, 0.0119], ["C", 0.5011, 0.8345, 0.0153], ["C", 0.5025, 0.3351, 0.0147], ["C", 0.6672, 0.6674, 0.0126], ["C", 0.8336, 0.0003, 0.0146], ["C", 0.6679, 0.1691, 0.0142], ["C", 0.8367, 0.505, 0.0128], ["C", 0.0017, 0.8354, 0.0123], ["C", 0.0015, 0.3337, 0.0149], ["Si", 0.167, 0.6677, 0.0558], ["Si", 0.3327, 1.0, 0.0559], ["Si", 0.1673, 0.1667, 0.0559], ["Si", 0.3331, 0.4997, 0.0556], ["Si", 0.5, 0.8333, 0.0569], ["Si", 0.5003, 0.3337, 0.0565], ["Si", 0.667, 0.6665, 0.0556], ["Si", 0.8334, 0.9997, 0.0566], ["Si", 0.6669, 0.1674, 0.0566], ["Si", 0.8341, 0.5016, 0.0555], ["Si", 0.0002, 0.8333, 0.0553], ["Si", 0.0006, 0.3337, 0.0566], ["C", 0.1667, 0.5, 0.07], ["C", 0.3333, 0.8333, 0.07], ["C", 0.1667, 1.0, 0.07], ["C", 0.3333, 0.3333, 0.07], ["C", 0.5, 0.6667, 0.07], ["C", 0.5, 0.1667, 0.07], ["C", 0.6667, 0.5, 0.07], ["C", 0.8333, 0.8333, 0.07], ["C", 0.6667, 1.0, 0.07], ["C", 0.8333, 0.3333, 0.07], ["C", 0.0, 0.6667, 0.07], ["C", 0.0, 0.1667, 0.07], ["Si", 0.1667, 0.5, 0.1122], ["Si", 0.3333, 0.8333, 0.1122], ["Si", 0.1667, 1.0, 0.1122], ["Si", 0.3333, 0.3333, 0.1122], ["Si", 0.5, 0.6667, 0.1122], ["Si", 0.5, 0.1667, 0.1122], ["Si", 0.6667, 0.5, 0.1122], ["Si", 0.8333, 0.8333, 0.1122], ["Si", 0.6667, 1.0, 0.1122], ["Si", 0.8333, 0.3333, 0.1122], ["Si", 0.0, 0.6667, 0.1122], ["Si", 0.0, 0.1667, 0.1122], ["C", 0.1667, 0.6667, 0.1262], ["C", 0.3333, 0.0, 0.1262], ["C", 0.1667, 0.1667, 0.1262], ["C", 0.3333, 0.5, 0.1262], ["C", 0.5, 0.8333, 0.1262], ["C", 0.5, 0.3333, 0.1262], ["C", 0.6667, 0.6667, 0.1262], ["C", 0.8333, 0.0, 0.1262], ["C", 0.6667, 0.1667, 0.1262], ["C", 0.8333, 0.5, 0.1262], ["C", 0.0, 0.8333, 0.1262], ["C", 0.0, 0.3333, 0.1262], ["Si", 0.1667, 0.6667, 0.1683], ["Si", 0.3333, 0.0, 0.1683], ["Si", 0.1667, 0.1667, 0.1683], ["Si", 0.3333, 0.5, 0.1683], ["Si", 0.5, 0.8333, 0.1683], ["Si", 0.5, 0.3333, 0.1683], ["Si", 0.6667, 0.6667, 0.1683], ["Si", 0.8333, 0.0, 0.1683], ["Si", 0.6667, 0.1667, 0.1683], ["Si", 0.8333, 0.5, 0.1683], ["Si", 0.0, 0.8333, 0.1683], ["Si", 0.0, 0.3333, 0.1683], ["C", 1.0, 0.5, 0.1822], ["C", 0.1667, 0.8333, 0.1822], ["C", 0.0, 0.0, 0.1822], ["C", 0.1667, 0.3333, 0.1822], ["C", 0.3333, 0.6667, 0.1822], ["C", 0.3333, 0.1667, 0.1822], ["C", 0.5, 0.5, 0.1822], ["C", 0.6667, 0.8333, 0.1822], ["C", 0.5, 1.0, 0.1822], ["C", 0.6667, 0.3333, 0.1822], ["C", 0.8333, 0.6667, 0.1822], ["C", 0.8333, 0.1667, 0.1822], ["Si", 1.0, 0.5, 0.2243], ["Si", 0.1667, 0.8333, 0.2243], ["Si", 0.0, 0.0, 0.2243], ["Si", 0.1667, 0.3333, 0.2243], ["Si", 0.3333, 0.6667, 0.2243], ["Si", 0.3333, 0.1667, 0.2243], ["Si", 0.5, 0.5, 0.2243], ["Si", 0.6667, 0.8333, 0.2243], ["Si", 0.5, 1.0, 0.2243], ["Si", 0.6667, 0.3333, 0.2243], ["Si", 0.8333, 0.6667, 0.2243], ["Si", 0.8333, 0.1667, 0.2243], ["C", 0.1667, 0.6667, 0.2384], ["C", 0.3333, 0.0, 0.2384], ["C", 0.1667, 0.1667, 0.2384], ["C", 0.3333, 0.5, 0.2384], ["C", 0.5, 0.8333, 0.2384], ["C", 0.5, 0.3333, 0.2384], ["C", 0.6667, 0.6667, 0.2384], ["C", 0.8333, 0.0, 0.2384], ["C", 0.6667, 0.1667, 0.2384], ["C", 0.8333, 0.5, 0.2384], ["C", 0.0, 0.8333, 0.2384], ["C", 0.0, 0.3333, 0.2384], ["H", 0.1667, 0.6667, 0.2622], ["H", 0.3333, 0.0, 0.2622], ["H", 0.1667, 0.1667, 0.2622], ["H", 0.3333, 0.5, 0.2622], ["H", 0.5, 0.8333, 0.2622], ["H", 0.5, 0.3333, 0.2622], ["H", 0.6667, 0.6667, 0.2622], ["H", 0.8333, 0.0, 0.2622], ["H", 0.6667, 0.1667, 0.2622], ["H", 0.8333, 0.5, 0.2622], ["H", 0.0, 0.8333, 0.2622], ["H", 0.0, 0.3333, 0.2622], ["La", 0.9254, 0.209, 0.7673], ["O", 0.8491, 0.661, 0.6455], ["O", 0.4714, 0.9204, 0.7303], ["Si", 0.8848, 0.3648, 0.8373], ["O", 0.9877, 0.0221, 0.9633], ["O", 0.8098, 0.1761, 0.647], ["Si", 0.5175, 0.3376, 0.9488], ["La", 0.0253, 0.3774, 0.6872], ["O", 0.2492, 0.0488, 0.8538], ["La", 0.8182, 0.5172, 0.7805], ["O", 0.8662, 0.6837, 0.8865], ["O", 0.3228, 0.292, 0.7418], ["O", 0.5054, 0.4744, 0.9626], ["O", 0.0991, 0.9876, 0.9015], ["O", 0.8152, 0.0313, 0.8131], ["O", 0.5051, 0.0536, 0.8782], ["O", 0.4909, 0.7687, 0.7758], ["O", 0.3533, 0.1516, 0.7853], ["O", 0.6679, 0.1617, 0.6955], ["O", 0.1733, 0.4699, 0.7663], ["La", 0.6298, 0.5157, 0.8727], ["O", 0.3406, 0.6505, 0.649], ["O", 0.6668, 0.3172, 0.6465], ["O", 0.3616, 0.6919, 0.9637], ["O", 0.2068, 0.618, 0.719], ["La", 0.3971, 0.5455, 0.7412], ["Si", 0.9954, 0.6651, 0.6582], ["La", 0.7633, 0.8178, 0.7856], ["O", 0.9573, 0.2639, 0.8488], ["La", 0.8326, 0.8591, 0.9135], ["O", 0.554, 0.0575, 0.7807], ["Si", 0.1527, 0.0996, 0.8731], ["O", 0.5028, 0.9858, 0.9653], ["O", 0.9767, 0.1662, 0.7084], ["La", 0.7278, 0.5859, 0.7003], ["O", 0.8461, 0.3281, 0.8018], ["La", 0.2534, 0.609, 0.8143], ["O", 0.9561, 0.1555, 0.9161], ["La", 0.9893, 0.6291, 0.928], ["O", 0.7367, 0.3134, 0.8557], ["O", 0.3207, 0.8326, 0.8302], ["La", 0.0704, 0.7833, 0.8501], ["O", 0.7952, 0.7827, 0.7262], ["La", 0.32, 0.9843, 0.9159], ["O", 0.5167, 0.0225, 0.647], ["La", 0.4936, 0.8092, 0.8683], ["Si", 0.4108, 0.5691, 0.6701], ["O", 0.8375, 0.6867, 0.9605], ["O", 0.2938, 0.5755, 0.8626], ["O", 0.8439, 0.168, 0.9653], ["O", 0.0035, 0.0017, 0.6494], ["La", 0.7595, 0.9456, 0.6968], ["Si", 0.5153, 0.4938, 0.8064], ["O", 0.0011, 0.0386, 0.8533], ["Si", 0.0992, 0.5503, 0.7477], ["O", 0.7546, 0.0101, 0.8717], ["O", 0.234, 0.2683, 0.8801], ["La", 0.3116, 0.8473, 0.6926], ["Si", 0.5035, 0.8406, 0.9519], ["O", 0.539, 0.3299, 0.9139], ["O", 0.998, 0.521, 0.6448], ["O", 0.5802, 0.3993, 0.8206], ["O", 0.504, 0.8706, 0.9177], ["O", 0.6747, 0.8441, 0.6485], ["O", 0.1381, 0.309, 0.9623], ["Si", 0.5533, 0.9291, 0.7615], ["O", 0.5423, 0.6248, 0.8285], ["O", 0.8816, 0.72, 0.809], ["O", 0.987, 0.655, 0.693], ["O", 0.3697, 0.1892, 0.9622], ["O", 0.334, 0.1703, 0.647], ["O", 0.7231, 0.9842, 0.7512], ["O", 0.6571, 0.3336, 0.9641], ["O", 0.3428, 0.3934, 0.7965], ["Si", 0.8782, 0.0827, 0.8462], ["O", 0.5256, 0.6741, 0.6952], ["La", 0.153, 0.4192, 0.8967], ["O", 0.2918, 0.4398, 0.6912], ["O", 0.6513, 0.8416, 0.9637], ["Si", 0.2696, 0.2365, 0.7764], ["O", 0.0106, 0.5341, 0.8374], ["O", 0.137, 0.3195, 0.6462], ["O", 0.185, 0.7678, 0.8951], ["La", 0.7322, 0.1979, 0.9029], ["La", 0.1902, 0.1609, 0.6851], ["O", 0.0745, 0.6509, 0.7703], ["O", 0.4937, 0.5107, 0.6478], ["O", 0.6184, 0.7005, 0.8929], ["La", 0.4703, 0.1108, 0.8291], ["O", 0.9454, 0.413, 0.7366], ["O", 0.5983, 0.5661, 0.7749], ["O", 0.0135, 0.4949, 0.9644], ["O", 0.1451, 0.8069, 0.6459], ["O", 0.938, 0.4142, 0.9026], ["La", 0.4912, 0.1745, 0.7396], ["O", 0.2986, 0.035, 0.7068], ["Si", 0.6599, 0.1708, 0.6607], ["Si", 0.9861, 0.1679, 0.9508], ["O", 0.1736, 0.84, 0.9611], ["O", 0.0974, 0.1528, 0.7794], ["O", 0.6694, 0.4191, 0.7344]]}, "structure_after_r2scan": {"lattice_angstrom": [[9.228, 5.328, 0.0], [-9.228, 5.328, 0.0], [0.0, 0.0, 44.893]], "sites_fractional": [["Si", 0.9984, 0.4993, 0.6077], ["Si", 0.1647, 0.8318, 0.6086], ["Si", 0.0004, 0.0003, 0.6134], ["Si", 0.1587, 0.3262, 0.6112], ["Si", 0.3342, 0.6615, 0.6115], ["Si", 0.3313, 0.168, 0.6118], ["Si", 0.4975, 0.499, 0.6105], ["Si", 0.6693, 0.8366, 0.6133], ["Si", 0.4994, 0.0002, 0.6101], ["Si", 0.6643, 0.3317, 0.6093], ["Si", 0.8317, 0.6663, 0.6084], ["Si", 0.8305, 0.1663, 0.6097], ["C", 0.1692, 0.6657, 0.5964], ["C", 0.3321, 0.9993, 0.5973], ["C", 0.1647, 0.1644, 0.5967], ["C", 0.3298, 0.4958, 0.597], ["C", 0.4988, 0.8318, 0.5981], ["C", 0.4995, 0.3342, 0.5969], ["C", 0.6652, 0.6672, 0.5974], ["C", 0.8342, 0.0011, 0.5976], ["C", 0.6641, 0.1653, 0.5954], ["C", 0.8308, 0.4986, 0.5955], ["C", 0.9988, 0.8333, 0.5962], ["C", 0.9963, 0.3326, 0.596], ["Si", 0.168, 0.6665, 0.5541], ["Si", 0.3329, 0.9999, 0.5546], ["Si", 0.166, 0.166, 0.555], ["Si", 0.3325, 0.4989, 0.5547], ["Si", 0.4998, 0.8329, 0.5551], ["Si", 0.4995, 0.3336, 0.5546], ["Si", 0.6664, 0.6671, 0.5548], ["Si", 0.8338, 0.0002, 0.5552], ["Si", 0.6661, 0.1661, 0.5539], ["Si", 0.8323, 0.4993, 0.5537], ["Si", 0.9998, 0.8343, 0.5543], ["Si", 0.9992, 0.3327, 0.5541], ["C", 0.1667, 0.5, 0.5405], ["C", 0.3333, 0.8333, 0.5405], ["C", 0.1667, 1.0, 0.5405], ["C", 0.3333, 0.3333, 0.5405], ["C", 0.5, 0.6667, 0.5405], ["C", 0.5, 0.1667, 0.5405], ["C", 0.6667, 0.5, 0.5405], ["C", 0.8333, 0.8333, 0.5405], ["C", 0.6667, 1.0, 0.5405], ["C", 0.8333, 0.3333, 0.5405], ["C", 0.0, 0.6667, 0.5405], ["C", 0.0, 0.1667, 0.5405], ["Si", 0.1667, 0.5, 0.4983], ["Si", 0.3333, 0.8333, 0.4983], ["Si", 0.1667, 1.0, 0.4983], ["Si", 0.3333, 0.3333, 0.4983], ["Si", 0.5, 0.6667, 0.4983], ["Si", 0.5, 0.1667, 0.4983], ["Si", 0.6667, 0.5, 0.4983], ["Si", 0.8333, 0.8333, 0.4983], ["Si", 0.6667, 1.0, 0.4983], ["Si", 0.8333, 0.3333, 0.4983], ["Si", 0.0, 0.6667, 0.4983], ["Si", 0.0, 0.1667, 0.4983], ["C", 0.1667, 0.6667, 0.4842], ["C", 0.3333, 0.0, 0.4842], ["C", 0.1667, 0.1667, 0.4842], ["C", 0.3333, 0.5, 0.4842], ["C", 0.5, 0.8333, 0.4842], ["C", 0.5, 0.3333, 0.4842], ["C", 0.6667, 0.6667, 0.4842], ["C", 0.8333, 0.0, 0.4842], ["C", 0.6667, 0.1667, 0.4842], ["C", 0.8333, 0.5, 0.4842], ["C", 0.0, 0.8333, 0.4842], ["C", 0.0, 0.3333, 0.4842], ["Si", 0.1667, 0.6667, 0.4422], ["Si", 0.3333, 0.0, 0.4422], ["Si", 0.1667, 0.1667, 0.4422], ["Si", 0.3333, 0.5, 0.4422], ["Si", 0.5, 0.8333, 0.4422], ["Si", 0.5, 0.3333, 0.4422], ["Si", 0.6667, 0.6667, 0.4422], ["Si", 0.8333, 0.0, 0.4422], ["Si", 0.6667, 0.1667, 0.4422], ["Si", 0.8333, 0.5, 0.4422], ["Si", 0.0, 0.8333, 0.4422], ["Si", 0.0, 0.3333, 0.4422], ["C", 1.0, 0.5, 0.4283], ["C", 0.1667, 0.8333, 0.4283], ["C", 0.0, 0.0, 0.4283], ["C", 0.1667, 0.3333, 0.4283], ["C", 0.3333, 0.6667, 0.4283], ["C", 0.3333, 0.1667, 0.4283], ["C", 0.5, 0.5, 0.4283], ["C", 0.6667, 0.8333, 0.4283], ["C", 0.5, 1.0, 0.4283], ["C", 0.6667, 0.3333, 0.4283], ["C", 0.8333, 0.6667, 0.4283], ["C", 0.8333, 0.1667, 0.4283], ["Si", 1.0, 0.5, 0.3861], ["Si", 0.1667, 0.8333, 0.3861], ["Si", 0.0, 0.0, 0.3861], ["Si", 0.1667, 0.3333, 0.3861], ["Si", 0.3333, 0.6667, 0.3861], ["Si", 0.3333, 0.1667, 0.3861], ["Si", 0.5, 0.5, 0.3861], ["Si", 0.6667, 0.8333, 0.3861], ["Si", 0.5, 1.0, 0.3861], ["Si", 0.6667, 0.3333, 0.3861], ["Si", 0.8333, 0.6667, 0.3861], ["Si", 0.8333, 0.1667, 0.3861], ["C", 0.1667, 0.6667, 0.372], ["C", 0.3333, 0.0, 0.372], ["C", 0.1667, 0.1667, 0.372], ["C", 0.3333, 0.5, 0.372], ["C", 0.5, 0.8333, 0.372], ["C", 0.5, 0.3333, 0.372], ["C", 0.6667, 0.6667, 0.372], ["C", 0.8333, 0.0, 0.372], ["C", 0.6667, 0.1667, 0.372], ["C", 0.8333, 0.5, 0.372], ["C", 0.0, 0.8333, 0.372], ["C", 0.0, 0.3333, 0.372], ["H", 0.1667, 0.6667, 0.3482], ["H", 0.3333, 0.0, 0.3482], ["H", 0.1667, 0.1667, 0.3482], ["H", 0.3333, 0.5, 0.3482], ["H", 0.5, 0.8333, 0.3482], ["H", 0.5, 0.3333, 0.3482], ["H", 0.6667, 0.6667, 0.3482], ["H", 0.8333, 0.0, 0.3482], ["H", 0.6667, 0.1667, 0.3482], ["H", 0.8333, 0.5, 0.3482], ["H", 0.0, 0.8333, 0.3482], ["H", 0.0, 0.3333, 0.3482], ["Si", 0.0033, 0.4996, 0.9999], ["Si", 0.1682, 0.8341, 0.9972], ["Si", 0.999, 0.9998, 0.0002], ["Si", 0.163, 0.3309, 0.9994], ["Si", 0.3344, 0.6688, 0.0004], ["Si", 0.3384, 0.1686, 0.9998], ["Si", 0.5013, 0.4972, 0.9993], ["Si", 0.667, 0.8339, 0.0013], ["Si", 0.5003, 0.0004, 0.002], ["Si", 0.6697, 0.3361, 0.0011], ["Si", 0.8351, 0.67, 0.9966], ["Si", 0.8336, 0.1676, 0.002], ["C", 0.169, 0.669, 0.0136], ["C", 0.3334, 0.0007, 0.0134], ["C", 0.1691, 0.1668, 0.013], ["C", 0.3328, 0.4986, 0.0119], ["C", 0.5009, 0.8337, 0.0154], ["C", 0.5016, 0.3339, 0.0149], ["C", 0.6667, 0.666, 0.0127], ["C", 0.8331, 0.9994, 0.0148], ["C", 0.6675, 0.168, 0.0142], ["C", 0.8359, 0.5033, 0.0131], ["C", 0.0012, 0.8344, 0.0125], ["C", 0.0008, 0.3326, 0.0151], ["Si", 0.1671, 0.6675, 0.0556], ["Si", 0.3326, 0.9998, 0.0558], ["Si", 0.1672, 0.1665, 0.0557], ["Si", 0.3327, 0.4994, 0.0554], ["Si", 0.4998, 0.8331, 0.0567], ["Si", 0.5002, 0.3335, 0.0564], ["Si", 0.6669, 0.6661, 0.0554], ["Si", 0.8332, 0.9994, 0.0565], ["Si", 0.6669, 0.1672, 0.0564], ["Si", 0.8339, 0.5013, 0.0554], ["Si", 0.0001, 0.8331, 0.0551], ["Si", 0.0004, 0.3334, 0.0564], ["C", 0.1667, 0.5, 0.07], ["C", 0.3333, 0.8333, 0.07], ["C", 0.1667, 1.0, 0.07], ["C", 0.3333, 0.3333, 0.07], ["C", 0.5, 0.6667, 0.07], ["C", 0.5, 0.1667, 0.07], ["C", 0.6667, 0.5, 0.07], ["C", 0.8333, 0.8333, 0.07], ["C", 0.6667, 1.0, 0.07], ["C", 0.8333, 0.3333, 0.07], ["C", 0.0, 0.6667, 0.07], ["C", 0.0, 0.1667, 0.07], ["Si", 0.1667, 0.5, 0.1122], ["Si", 0.3333, 0.8333, 0.1122], ["Si", 0.1667, 1.0, 0.1122], ["Si", 0.3333, 0.3333, 0.1122], ["Si", 0.5, 0.6667, 0.1122], ["Si", 0.5, 0.1667, 0.1122], ["Si", 0.6667, 0.5, 0.1122], ["Si", 0.8333, 0.8333, 0.1122], ["Si", 0.6667, 1.0, 0.1122], ["Si", 0.8333, 0.3333, 0.1122], ["Si", 0.0, 0.6667, 0.1122], ["Si", 0.0, 0.1667, 0.1122], ["C", 0.1667, 0.6667, 0.1262], ["C", 0.3333, 0.0, 0.1262], ["C", 0.1667, 0.1667, 0.1262], ["C", 0.3333, 0.5, 0.1262], ["C", 0.5, 0.8333, 0.1262], ["C", 0.5, 0.3333, 0.1262], ["C", 0.6667, 0.6667, 0.1262], ["C", 0.8333, 0.0, 0.1262], ["C", 0.6667, 0.1667, 0.1262], ["C", 0.8333, 0.5, 0.1262], ["C", 0.0, 0.8333, 0.1262], ["C", 0.0, 0.3333, 0.1262], ["Si", 0.1667, 0.6667, 0.1683], ["Si", 0.3333, 0.0, 0.1683], ["Si", 0.1667, 0.1667, 0.1683], ["Si", 0.3333, 0.5, 0.1683], ["Si", 0.5, 0.8333, 0.1683], ["Si", 0.5, 0.3333, 0.1683], ["Si", 0.6667, 0.6667, 0.1683], ["Si", 0.8333, 0.0, 0.1683], ["Si", 0.6667, 0.1667, 0.1683], ["Si", 0.8333, 0.5, 0.1683], ["Si", 0.0, 0.8333, 0.1683], ["Si", 0.0, 0.3333, 0.1683], ["C", 1.0, 0.5, 0.1822], ["C", 0.1667, 0.8333, 0.1822], ["C", 0.0, 0.0, 0.1822], ["C", 0.1667, 0.3333, 0.1822], ["C", 0.3333, 0.6667, 0.1822], ["C", 0.3333, 0.1667, 0.1822], ["C", 0.5, 0.5, 0.1822], ["C", 0.6667, 0.8333, 0.1822], ["C", 0.5, 1.0, 0.1822], ["C", 0.6667, 0.3333, 0.1822], ["C", 0.8333, 0.6667, 0.1822], ["C", 0.8333, 0.1667, 0.1822], ["Si", 1.0, 0.5, 0.2243], ["Si", 0.1667, 0.8333, 0.2243], ["Si", 0.0, 0.0, 0.2243], ["Si", 0.1667, 0.3333, 0.2243], ["Si", 0.3333, 0.6667, 0.2243], ["Si", 0.3333, 0.1667, 0.2243], ["Si", 0.5, 0.5, 0.2243], ["Si", 0.6667, 0.8333, 0.2243], ["Si", 0.5, 1.0, 0.2243], ["Si", 0.6667, 0.3333, 0.2243], ["Si", 0.8333, 0.6667, 0.2243], ["Si", 0.8333, 0.1667, 0.2243], ["C", 0.1667, 0.6667, 0.2384], ["C", 0.3333, 0.0, 0.2384], ["C", 0.1667, 0.1667, 0.2384], ["C", 0.3333, 0.5, 0.2384], ["C", 0.5, 0.8333, 0.2384], ["C", 0.5, 0.3333, 0.2384], ["C", 0.6667, 0.6667, 0.2384], ["C", 0.8333, 0.0, 0.2384], ["C", 0.6667, 0.1667, 0.2384], ["C", 0.8333, 0.5, 0.2384], ["C", 0.0, 0.8333, 0.2384], ["C", 0.0, 0.3333, 0.2384], ["H", 0.1667, 0.6667, 0.2622], ["H", 0.3333, 0.0, 0.2622], ["H", 0.1667, 0.1667, 0.2622], ["H", 0.3333, 0.5, 0.2622], ["H", 0.5, 0.8333, 0.2622], ["H", 0.5, 0.3333, 0.2622], ["H", 0.6667, 0.6667, 0.2622], ["H", 0.8333, 0.0, 0.2622], ["H", 0.6667, 0.1667, 0.2622], ["H", 0.8333, 0.5, 0.2622], ["H", 0.0, 0.8333, 0.2622], ["H", 0.0, 0.3333, 0.2622], ["La", 0.9258, 0.2007, 0.7676], ["O", 0.8498, 0.6596, 0.6456], ["O", 0.4876, 0.912, 0.7252], ["Si", 0.8786, 0.3549, 0.8368], ["O", 0.9857, 0.0186, 0.9634], ["O", 0.8104, 0.1762, 0.6467], ["Si", 0.514, 0.334, 0.949], ["La", 0.0145, 0.3666, 0.6874], ["O", 0.2432, 0.0356, 0.8528], ["La", 0.8174, 0.5091, 0.7797], ["O", 0.8653, 0.6758, 0.8864], ["O", 0.3153, 0.2787, 0.7415], ["O", 0.5019, 0.471, 0.9626], ["O", 0.0971, 0.9805, 0.901], ["O", 0.8068, 0.0196, 0.8133], ["O", 0.501, 0.0477, 0.8781], ["O", 0.4816, 0.756, 0.7731], ["O", 0.3536, 0.1461, 0.7852], ["O", 0.6798, 0.1728, 0.6953], ["O", 0.1681, 0.4537, 0.7659], ["La", 0.6286, 0.5048, 0.8723], ["O", 0.3385, 0.6459, 0.6495], ["O", 0.667, 0.3175, 0.6464], ["O", 0.3633, 0.6924, 0.9637], ["O", 0.2044, 0.6072, 0.7192], ["La", 0.396, 0.5326, 0.7408], ["Si", 0.9955, 0.6637, 0.6582], ["La", 0.7615, 0.8089, 0.7855], ["O", 0.9482, 0.2519, 0.8489], ["La", 0.8275, 0.8512, 0.9127], ["O", 0.5383, 0.0409, 0.7774], ["Si", 0.1486, 0.0891, 0.872], ["O", 0.5026, 0.9842, 0.9653], ["O", 0.9694, 0.1577, 0.7084], ["La", 0.7257, 0.5857, 0.6994], ["O", 0.8343, 0.3143, 0.8016], ["La", 0.2558, 0.6043, 0.8127], ["O", 0.9543, 0.1488, 0.9158], ["La", 0.9904, 0.6256, 0.9282], ["O", 0.7341, 0.3094, 0.856], ["O", 0.3278, 0.8278, 0.8299], ["La", 0.0659, 0.7702, 0.8499], ["O", 0.7893, 0.7771, 0.7268], ["La", 0.3189, 0.9813, 0.9151], ["O", 0.5185, 0.0232, 0.6474], ["La", 0.4877, 0.7981, 0.8688], ["Si", 0.4072, 0.561, 0.67], ["O", 0.8379, 0.682, 0.9606], ["O", 0.2891, 0.5678, 0.8617], ["O", 0.8439, 0.1655, 0.9653], ["O", 0.0043, 0.9964, 0.6492], ["La", 0.7439, 0.9386, 0.6978], ["Si", 0.5131, 0.4871, 0.8062], ["O", 0.9956, 0.0283, 0.8529], ["Si", 0.098, 0.5395, 0.748], ["O", 0.7504, 0.9981, 0.872], ["O", 0.2312, 0.2578, 0.8789], ["La", 0.2988, 0.8326, 0.6929], ["Si", 0.5058, 0.8404, 0.952], ["O", 0.5328, 0.3241, 0.9141], ["O", 0.9972, 0.5193, 0.645], ["O", 0.5751, 0.3918, 0.8213], ["O", 0.5137, 0.872, 0.9179], ["O", 0.6731, 0.8419, 0.6488], ["O", 0.1355, 0.3047, 0.9624], ["Si", 0.5497, 0.9177, 0.7589], ["O", 0.5381, 0.6204, 0.8274], ["O", 0.8787, 0.7077, 0.8089], ["O", 0.9929, 0.6576, 0.6931], ["O", 0.3673, 0.1864, 0.9625], ["O", 0.3356, 0.1724, 0.6473], ["O", 0.7233, 0.977, 0.7522], ["O", 0.6537, 0.3315, 0.9643], ["O", 0.3412, 0.3871, 0.7958], ["Si", 0.8718, 0.0713, 0.8461], ["O", 0.5237, 0.6637, 0.695], ["La", 0.1482, 0.4081, 0.895], ["O", 0.2895, 0.4298, 0.6908], ["O", 0.652, 0.8403, 0.9641], ["Si", 0.2663, 0.2274, 0.7764], ["O", 0.0077, 0.5226, 0.8365], ["O", 0.1312, 0.3137, 0.6464], ["O", 0.1868, 0.7612, 0.8953], ["La", 0.7306, 0.1896, 0.9021], ["La", 0.1837, 0.1517, 0.6848], ["O", 0.0799, 0.6423, 0.7714], ["O", 0.4922, 0.5063, 0.6475], ["O", 0.6145, 0.6887, 0.8928], ["La", 0.4649, 0.0967, 0.8277], ["O", 0.9402, 0.4074, 0.7373], ["O", 0.599, 0.5574, 0.7749], ["O", 0.013, 0.4935, 0.9648], ["O", 0.1448, 0.8052, 0.6458], ["O", 0.9355, 0.408, 0.9034], ["La", 0.4876, 0.1691, 0.7383], ["O", 0.2954, 0.0261, 0.7068], ["Si", 0.6617, 0.1724, 0.6606], ["Si", 0.9845, 0.1636, 0.9505], ["O", 0.1732, 0.8375, 0.9612], ["O", 0.0945, 0.1427, 0.7808], ["O", 0.6612, 0.4153, 0.7327]]}, "definitions": "The barrier for holes is the channel's valence edge less the insulator's, and that for electrons is the insulator's conduction edge less the channel's. By our own rule, the glass's valence edge passes over one filled level for every 20 anions, which in oxides usually puts it 0.2 to 0.7 eV under the highest, and with nitrogen can put it further. Its conduction edge passes over up to as many empty levels that are spread over fewer than ten atoms.", "run_times": ["r²SCAN and HSE06 on the channel's crystal (8 atoms): 8 s on 16 vCPUs (Intel Xeon).", "melt, quench and vibrations of the glass with PET-MAD, 6 runs (100 atoms): 1,531 to 2,599 s each on 4 vCPUs (AMD EPYC).", "r²SCAN relaxation of the glass in the DFT code, 6 runs (100 atoms): 172 to 604 s each on 16 vCPUs (AMD EPYC, Intel Xeon).", "levels of the glass in the DFT code, once with HSE06 and twice with dielectric-dependent PBE0, 6 runs (100 atoms): 292 to 605 s each on 16 vCPUs (AMD EPYC, Intel Xeon).", "melt and quench of the insulator on the channel with PET-MAD, 10 runs (269 atoms): 635 to 2,319 s each on 16 vCPUs (AMD EPYC, Intel Xeon).", "r²SCAN relaxation of the stack in the DFT code, 10 runs (365 atoms): 213 to 415 s each on 16 vCPUs (AMD EPYC, Intel Xeon)."]}